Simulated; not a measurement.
{"formula": "KNiF3", "space_group": "Pm-3m", "property": "relaxed structure and ground state", "method": {"name": "revPBE+D3", "program": "dft", "in_general": "The crystal is relaxed with density functional theory in a plane-wave PAW code, using revPBE+D3, with spin. That is revPBE, a GGA functional, with the D3(BJ) correction for dispersion forces. DFT starts from a learned potential's guess (PET-MAD or PET-OMat) where that lies near the starting structure, and from the starting structure too where the guess goes far. A few collinear magnetic orders are tried wherever a moment survives, and the relaxation keeps the starting symmetry unless such an order lowers it. All this is at 0 K, for perfectly ordered crystals, without zero-point energy, spin–orbit coupling or a Hubbard U."}, "values": {"volume_Å3_per_atom": 13.42, "density_g_per_cm3": 3.83, "formation_energy_eV_per_atom": -2.153, "band_gap_eV": 1.62, "least_direct_gap_eV": 1.63, "magnetic_order": "antiferromagnetic", "net_spin_moment_μB_per_formula_unit": 0.0, "largest_atomic_spin_moment_μB": 1.57}, "structure": {"cell": {"a": 4.064}, "sites": [["K", "1a", 0, 0, 0], ["Ni", "1b", 0.5, 0.5, 0.5], ["F", "3c", 0, 0.5, 0.5]], "relaxed_in": "revPBE+D3", "starting_structure": "a measured one from the Crystallography Open Database", "before_relaxation": {"space_group": "Pm-3m", "cell": {"a": 4}, "sites": [["K", "1a", 0, 0, 0], ["Ni", "1b", 0.5, 0.5, 0.5], ["F", "3c", 0, 0.5, 0.5]]}}, "measured": ["Measured at an unlisted temperature: a = 4.000 Å (Wyckoff, The Structure of Crystals, second edition, 1931; COD 5910032). Cells that old were often given in kX units, and so may be 0.2% too short. The relaxed volume is 4.9% larger."], "notes_on_the_results": {"notes": ["Relaxed KNiF₃: space group Pm-3m, 5 atoms in the primitive cell, 13.42 Å³ per atom, 3.83 g/cm³", "Neighbours: K has 12 F at 2.87 Å [KF₁₂ cuboctahedron]. Ni has 6 F at 2.03 Å [NiF₆ octahedron]. F has 2 Ni at 2.03 Å (180° apart) and 4 K at 2.87 Å. The shortest K–Ni distance is 3.52 Å.", "Formation energy: −2.153 eV per atom, from bcc K (space group Im-3m), ferromagnetic fcc Ni (space group Fm-3m) and F₂ molecules.", "Magnetism: antiferromagnetic, with no net moment. Spins are opposed in all of the Ni–Ni pairs at 4.06 Å and in none at 5.75 Å. The spins form alternating (111) layers, 2.3 Å apart. The pairs that F bridges at over 140° are Ni–F–Ni at 4.06 Å (180°), all opposed. The moments within atomic spheres, whose radii are about 0.4 of each atom's shortest bond and so grow with it, are Ni ±1.57 μB.", "This is the lowest state found from five collinear starts. On the structure relaxed from parallel spins, rougher runs with fewer k-points give the states these energies in meV per Ni, by the share of Ni–Ni pairs that are opposed: this order (all at 4.08 Å), −174; 2/3 at 4.08 Å, −122; 1/3 at 4.08 Å, −63; parallel, 0. With each relaxed and with the full k-points, this state lies 178 meV per Ni below parallel spins. The list leaves out the state without moments, which lies at +534.", "Band gap (revPBE+D3): 1.62 eV, indirect. The least direct gap is 1.63 eV. That is in the zone of the magnetic cell, which is twice as large as the crystal's primitive cell and folds its bands."]}, "run_times": {"this_calculation": ["revPBE+D3 single point, 9 runs: from 3 s (5 atoms, 256 k-points, light settings) to 7 s (10 atoms, 128 k-points, spin-polarised, light settings) on 4 vCPUs, summing to 40 s.", "revPBE+D3 relaxation, 2 runs (spin-polarised): 5 s (5 atoms, 7×7×7 k-mesh, 4 steps) and 10 s (10 atoms, 4×4×4 k-mesh, 6 steps) on 4 vCPUs.", "revPBE+D3 single point with band energies, 2 runs (10 atoms, 7×7×7 k-mesh, spin-polarised): 6 s (bands at 12 k-points) and 7 s (bands at 33 k-points) on 4 vCPUs (AMD EPYC).", "s-dftd3, D3 dispersion energies at several volumes (5 atoms): 1 s on 4 vCPUs (Intel Xeon).", "Together these used 4.6 vCPU-minutes."]}}